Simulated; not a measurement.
{"formula": "Mg3Au2In3", "space_group": "P-62m", "property": "Mössbauer parameters", "of": {"nucleus": "197Au"}, "method": {"name": "r²SCAN", "program": "dft", "known_error": "Those of linear gold(I) were 11 to 38% too small, and those of square-planar gold(III) up to 1.9 mm/s off, most of all where the measured one is near zero."}, "notes": ["Spin–orbit coupling is left out, which can move the gradients at and beside Au and In. In our tests it moved some heavy elements' by next to nothing, and Bi's in Bi₂Se₃ by over half.", "The line was fitted to shifts from −1.47 to +2.45 mm/s, so one outside that range may be further off."], "structure": {"cell": {"a": 7.611, "c": 3.289}, "sites": [["Mg", "3f", 0.4085, 0, 0], ["Au", "2d", "1/3", "2/3", 0.5], ["In", "3g", 0.7604, 0, 0.5]], "relaxed_in": "r²SCAN", "starting_structure": "a guess, made by putting other elements into another crystal's structure, and relaxing or resizing it with learned potentials"}, "values": {"sites": {"Au": {"isomer_shift_mm_per_s": null, "quadrupole_splitting_mm_per_s": 1.19, "Vzz_1e21_V_per_m2": 11.2, "asymmetry": 0, "Vzz_axis": "along c"}}}, "ground_state": {"method": "r²SCAN", "program": "dft", "energy_above_hull_meV_per_atom": 22, "magnetic_order": "none"}, "notes_on_the_results": {"notes": ["The parameters are for atoms at rest. Velocities are for the γ ray of 77.3 keV. The splitting has the sign of eQVzz, for the ground level's tabulated quadrupole moment Q of +547 mb (Stone, IAEA, INDC(NDS)-0833, 2021).", "At Au the isomer shift comes out as +4.79 mm/s.", "At Au, a coarser mesh of k-points changes the quadrupole splitting by 0.11 mm/s.", "By Löwdin's projections in the DFT code, Au's d orbitals hold 9.76 electrons, and dxy + dx²−y² − (dxz + dyz)/2 − dz² is −0.05, with z along the axis of Vzz. These counts move charge from anions to cations, so they compare only between sites with like neighbours, and to about 0.03 electron. A positive imbalance makes Vzz more positive, but uneven p orbitals, which aren't counted, often outweigh it.", "The isomer shift is against a source in Pt, from the density at the nucleus by a straight line that is fitted to the measured shifts of 12 sites. It misses those by nearly a fifth of their range, so the shift isn't given as a value."]}, "run_times": {"this_property": ["r²SCAN single point with electric field gradients (8 atoms, 3,025 k-points): 2.0 min on 4 vCPUs (Intel Xeon).", "r²SCAN single point with electric field gradients on a coarser k-mesh as a check (8 atoms, 1,539 k-points): 47 s on 4 vCPUs (Intel Xeon).", "r²SCAN single point (8 atoms, 735 k-points): 24 s on 4 vCPUs (AMD EPYC).", "Together these used 13 vCPU-minutes."]}}